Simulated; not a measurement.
{"formula": "Li4Pt2CdZn", "space_group": "P-4m2", "property": "orbital make-up of the electronic states", "method": {"name": "r²SCAN, with Löwdin's projections of the states", "program": "our DFT code", "known_error": "In our tests on 61 crystals, our DFT code and VASP agreed within 0.05 eV on a centre and 1 point on a share nine times in ten, but another choice of orbitals often changes a share by 10 to 60% of itself, and typically moves a centre by 0.1 eV, or by 0.3 for an early metal's d and 0.7 for a metal's p."}, "notes": ["Our DFT code projects the states on free atoms' orbitals, made orthogonal by Löwdin's method, and our own script averages over energy, so counts and shares are approximate.", "A shell's centre is the mean energy of the middle 80% of its filled states, over all its element's atoms, and its marks are the means around their 10% and 90% points. Its count includes its share of the bonds, so a formally empty shell has one too.", "In our tests against measurement (in arXiv:1505.05245 and arXiv:2007.11150), r²SCAN put the d states of Zn and Cd 1.6 to 3.2 eV too high.", "Energies are from the Fermi level, and states are counted down to −12 eV, or −17 for Cd 4d and Zn 3d. A shell may have gaps between its marks, so its centre is a mean and needn't be a level. Weight in a distant band can pull a mark far out, and the centre too.", "Densities of states are of both spins, and are converged to about 5%, except beside narrow peaks and in dips. Those at the Fermi level are averaged over about 0.1 eV, so beside a steep edge they take in its tail.", "These states are calculated without spin–orbit coupling, which would split Pt 5d."], "caution": "Some of these results are doubtful; see the notes after them.", "structure": {"cell": {"a": 4.258, "c": 6.466}, "sites": [["Li", "1a", 0, 0, 0], ["Li", "1c", 0.5, 0.5, 0.5], ["Li", "2g", 0, 0.5, 0.2713], ["Pt", "2g", 0, 0.5, 0.7277], ["Cd", "1b", 0.5, 0.5, 0], ["Zn", "1d", 0, 0, 0.5]], "relaxed_in": "r²SCAN", "starting_structure": "a calculated one from the Open Quantum Materials Database"}, "values": {"filled_shells": {"Pt 5d": {"electrons_per_atom": 9.5, "centre_eV": -2.87, "lower_mark_eV": -4.1, "upper_mark_eV": -2.1}, "Cd 4d": {"electrons_per_atom": 10.0, "centre_eV": -9.0, "lower_mark_eV": -9.1, "upper_mark_eV": -8.9}, "Zn 3d": {"electrons_per_atom": 10.0, "centre_eV": -7.19, "lower_mark_eV": -7.3, "upper_mark_eV": -6.9}}, "states_at_the_fermi_level_per_eV_per_atom": 0.26, "mean_states_per_eV_per_atom_in_ranges_from_the_fermi_level": {"−1.5 to 0 eV": 0.24, "−0.3 to 0 eV": 0.27, "0 to 0.3 eV": 0.27, "0 to 1.5 eV": 0.3}, "shares_at_the_fermi_level_percent": {"Pt 5d": 14, "the rest": 86}, "states_at_the_fermi_level_per_eV_per_atom_of_its_element": {"Pt 5d": 0.14, "Cd 4d": 0.007, "Zn 3d": 0.007}}, "ground_state": {"method": "r²SCAN", "program": "our DFT code", "energy_above_hull_meV_per_atom": 0, "magnetic_order": "none"}, "notes_on_the_results": {"notes": ["Within 1.5 eV of the Fermi level the density of states, per eV and atom and averaged over about 0.1 eV, is highest (0.41) at the lower end of that range. Within 1.5 eV of the Fermi level it is lowest (0.13) at −0.80 eV.", "The rest of the states lies in shells that aren't named, such as most elements' outer s, or in no orbital, as between the atoms. At the Fermi level it is so large that the named shells are a poor description. Most metals' empty p shells aren't projected on, so their neighbours' counts and shares take in part of that weight."]}, "run_times": {"this_property": ["Our DFT code, r²SCAN single point with density of states (8 atoms, 384 k-points, 2,560-point k-mesh for the density of states): 17 s on 16 vCPUs (Intel Xeon)."]}}